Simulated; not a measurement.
{"formula": "Sr2SiS4", "space_group": "P2_1/m", "property": "large polarons", "method": {"name": "r²SCAN, by Fröhlich's model and Feynman's solution of it, from the band masses, the Born charges and the vibrations at Γ", "program": "dft", "known_error": "In our tests on six simple semiconductors and halides, the electrons' coupling lay within 20% of the value that follows from measurements in five (listed by Devreese, arXiv:cond-mat/0004497) and was half of it in CuCl (whose measured phonon we took from memory), and holes, edges of d or f bands and compounds of Pb, Bi or Po weren't tested."}, "notes": ["The remaining notes are on the crystal's structure and ground state.", "The gap in r²SCAN is typically 20 to 30% too narrow, by our tests."], "caution": "Some of these results are doubtful; see the notes after them.", "structure": {"cell": {"a": 6.605, "b": 6.658, "c": 8.256, "beta": 108.23}, "sites": [["Sr", "2e", 0.2163, 0.25, 0.0485], ["Sr", "2e", 0.2749, 0.25, 0.5706], ["Si", "2e", 0.7787, 0.25, 0.2031], ["S", "2e", 0.583, 0.25, 0.3647], ["S", "2e", 0.6129, 0.25, 0.938], ["S", "4f", 0.0103, 0.5016, 0.7373]], "relaxed_in": "r²SCAN", "starting_structure": "a calculated one from the Materials Project"}, "values": {"electron_frohlich_coupling": null, "electron_polaron_binding_meV": null, "electron_polaron_mass_m_e": null, "hole_frohlich_coupling": null, "hole_polaron_binding_meV": null, "hole_polaron_mass_m_e": null, "mean_longitudinal_polar_phonon_meV": null}, "ground_state": {"method": "r²SCAN", "program": "dft", "energy_above_hull_meV_per_atom": 0, "magnetic_order": "none"}, "notes_on_the_results": {"notes": ["A vibration at Γ is imaginary, at 31i cm⁻¹, so the crystal would distort. That vibration's kinetic energy is 68% S and 28% Sr. The model can't be solved with that vibration. ε∞, which doesn't depend on the vibrations, is 4.37.", "The remaining notes are on the crystal's structure and ground state.", "Learned potentials relaxed some other structures of this formula and put them higher, and DFT didn't calculate them, so one may still be lower."]}, "run_times": {"this_property": ["r²SCAN DFPT Γ-point phonons, permittivity and Born charges with their ground state (14 atoms, 24 k-points, 32-point k-mesh for the field's response in a reduced basis): 2.0 min on 16 vCPUs (AMD EPYC).", "r²SCAN single point with band energies, 2 runs (14 atoms, 24 k-points, bands at 105 k-points): 7 to 8 s each on 16 vCPUs (AMD EPYC).", "Together these used 35 vCPU-minutes."]}}